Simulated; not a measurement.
{"formula": "AgInTeS", "space_group": "Cc", "property": "point defect", "of": {"defect": "Ag vacancy"}, "method": {"name": "DD-RSH-CAM supercell at one k-point, with the atoms held where r²SCAN+rVV10 left them after a search in PBEsol, and corrected for its size", "program": "VASP 6.6.1, with our DFT code for the band gap and the permittivities, and pydefect 0.10.1 for the correction"}, "notes": ["Charges from +1 to −1 were calculated, in a supercell of 48 atoms whose images lie 11.4 Å apart. There, at one mean-value k-point, away from Γ, VASP relaxed six defect structures with PBEsol, and then, with r²SCAN+rVV10, the best at each charge that the defect held. A relaxation stops, often at its first step in the second functional, once it is predicted to gain under 4 meV more in the first or 8 meV in the second, and that gain is counted. One that runs out of steps may have up to 50 meV left. The size correction (after Kumagai and Oba) uses a static permittivity of 10.8 to 12.1 by axis.", "The remaining notes are on the crystal's structure and ground state.", "r²SCAN+rVV10 puts Cu's and Ag's filled d levels too high, so such a compound's gap is typically 0.6 to 1.1 eV too narrow, and can close."], "caution": "Some of these results are doubtful; see the notes after them.", "structure": {"cell": {"a": 8.691, "b": 8.729, "c": 7.32, "beta": 124.99}, "sites": [["Ag", "4a", 0, 0.1568, 0], ["In", "4a", 0.0345, 0.3861, 0.5001], ["Te", "4a", 0.1433, 0.1172, 0.7469], ["S", "4a", 0.1464, 0.3856, 0.2531]], "relaxed_in": "r²SCAN+rVV10", "starting_structure": "a calculated one from the Open Quantum Materials Database"}, "values": {"stable_charges": null, "transition_levels": null}, "ground_state": {"method": "r²SCAN+rVV10", "program": "our DFT code", "energy_above_hull_meV_per_atom": 34, "magnetic_order": "none"}, "notes_on_the_results": {"notes": ["VASP then ran DD-RSH-CAM on two of the defect's structures and on the perfect cell, with the atoms held. Those are the states that were stable in r²SCAN or might become so, and the hybrid hasn't tested any other charge. The valence-band top is the perfect cell's highest level, moved by r²SCAN's step from its k-point to the true top, and the gap of 1.4 eV is DD-RSH-CAM's by our DFT code. These values leave out spin–orbit coupling, which narrows the ground state's gap by 0.05 eV. DD-RSH-CAM's share of exact exchange falls from 100% at short range to 12% at long range, which is the inverse of the crystal's electronic permittivity, and is half way between at 0.4 Å.", "Its levels in DD-RSH-CAM aren't settled, since at a charge of 0 a carrier has a wide orbital, which in so small a cell gains up to 0.2 eV too much by exchange with itself.", "Counting from the valence-band top, the study from r²SCAN+rVV10's energies, in HSE06's gap of 1.2 eV, has (0/−1) shallow, about 0.04 eV from the valence-band top by a hydrogen-like model.", "These further numbers aren't settled. By DD-RSH-CAM's own states, at 0 and −1, (0/−1) lies 0.12 eV above the valence-band top. The energy of so spread a hole depends on the cell. At its one k-point, the perfect crystal's highest filled level lies 0.24 eV below the valence-band top, and the hole gains up to 0.20 eV by exchange with itself."], "on_the_method": {"known_error": "This sort of defect wasn't checked systematically, but donors' levels deeper than 0.1 eV were 0.4 eV from measured ones on average, and anion vacancies' 0.2 eV."}}, "run_times": {"this_property": ["Our DFT code, r²SCAN DFPT permittivity and Born charges with their ground state (8 atoms, 180 k-points, further k-points of its own for the field's response): 2.2 min on 16 vCPUs (AMD EPYC).", "Our DFT code, RPA@r²SCAN dielectric matrix at one q-point with its ground state (8 atoms, 4 k-points, 949 empty bands, 150 eV screening cutoff): 39 s on 16 vCPUs (Intel Xeon).", "Our DFT code, DD-RSH-CAM single point (8 atoms, 75 k-points): 1.7 min on 16 vCPUs (AMD EPYC).", "Our DFT code, DD-RSH-CAM's screened stand-in single point with band energies (8 atoms, 75 k-points, bands at 1 k-point): 1.9 min on 16 vCPUs (AMD EPYC).", "Our DFT code, r²SCAN single point, 2 runs (8 atoms): 7 s (45 k-points) and 15 s (180 k-points) on 4 vCPUs (AMD EPYC).", "Our DFT code, r²SCAN single point with band energies (8 atoms, 5×5×5 k-mesh, bands at 171 k-points): 21 s on 16 vCPUs (AMD EPYC).", "Our DFT code, r²SCAN single point with band energies (8 atoms, 5×5×5 k-mesh, bands at 5 k-points): 23 s on 4 vCPUs (AMD EPYC).", "Our DFT code, HSE06 single point with band energies (8 atoms, 75 k-points, bands at 1 k-point): 2.2 min on 16 vCPUs (AMD EPYC).", "Our DFT code, HSE06 single point (8 atoms, 75 k-points): 1.8 min on 16 vCPUs (AMD EPYC).", "Our DFT code, r²SCAN single point with band energies (8 atoms, 80 k-points, bands at 4 k-points): 12 s on 4 vCPUs (AMD EPYC).", "Our DFT code, r²SCAN DFPT Γ-point phonons, permittivity and Born charges with their ground state (8 atoms, 180 k-points, further k-points of its own for the field's response): 2.6 min on 16 vCPUs (AMD EPYC).", "pydefect, finite-size charge corrections, 6 runs: 2 s each on 4 vCPUs, summing to 12 s.", "Its runs, timed or not, include those on the perfect crystal, and the semilocal search for the defect's structures."]}}